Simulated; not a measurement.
{"formula": "CuAu8Zn2", "space_group": "C2/m", "property": "plasma frequency and Fermi velocity", "method": {"name": "r²SCAN", "program": "The DFT code and BoltzTraP2 26.3.1", "known_error": "In our tests on 28 metals, its plasma frequencies missed the measured ones by 13% in the median and were mostly too high, most of all in the magnets Fe and FeSn, at 1.7 and 2.6 times the measured."}, "notes": ["BoltzTraP2 interpolated the bands from 7082 irreducible k-points. The sums over the Fermi surface are at 300 K, without spin–orbit coupling. The plasma frequency is Drude's, unscreened. All electrons are taken to have one mean free path λ, which isn't calculated. Correlations that make electrons heavier are left out."], "structure": {"cell": {"a": 14.237, "b": 4.14, "c": 6.477, "beta": 109.08}, "sites": [["Cu", "2a", 0, 0, 0], ["Au", "4i", 0.1005, 0, 0.4517], ["Au", "4i", 0.1763, 0, 0.9231], ["Au", "4i", 0.3538, 0, 0.7966], ["Au", "4i", 0.4577, 0, 0.266], ["Zn", "4i", 0.2808, 0, 0.3517]], "relaxed_in": "r²SCAN", "starting_structure": "a calculated one from the Alexandria database"}, "values": {"plasma_frequency_eV": 7.46, "rms_fermi_velocity_1e5_m_per_s": 11.5, "resistivity_times_mean_free_path_1e-16_ohm_m2": 10.6, "lowest_plasma_frequency_eV": 7.22, "highest_plasma_frequency_eV": 7.68, "resistivity_times_mean_free_path_along_best_axis_1e-16_ohm_m2": 9.98, "resistivity_times_mean_free_path_along_worst_axis_1e-16_ohm_m2": 11.6}, "ground_state": {"method": "r²SCAN", "program": "dft", "energy_above_hull_meV_per_atom": 21, "magnetic_order": "none"}, "notes_on_the_results": {"notes": ["The plasma frequency is 7.68 eV along b, 7.46 at 20° from [10−1] and 7.22 at 23° from [101], with a root mean square of 7.46. On their own k-mesh, these sums have 0.26 states per eV and atom at the Fermi level.", "The resistivity times λ is 9.98 × 10⁻¹⁶ Ω m² along b, 10.5 at 24° from c and 11.6 at 16° from [101], with a harmonic mean of 10.6."]}, "run_times": {"this_property": ["r²SCAN single point with band energies, 18 runs (11 atoms, 270 k-points): from 18 s (bands at 121 k-points) to 63 s (bands at 885 k-points) on 16 vCPUs, summing to 9.4 min.", "BoltzTraP2, band interpolation and Boltzmann transport, 4 runs (11 atoms, 5 bands): from 10 s (121 irreducible k-points) to 34 s (2,577 irreducible k-points) on 4 vCPUs (AMD EPYC), summing to 67 s.", "BoltzTraP2, band interpolation and Boltzmann transport (11 atoms, 5 bands, 7,082 irreducible k-points): 2.4 min on 32 vCPUs (AMD EPYC).", "Together these used 3.9 vCPU-hours."]}}